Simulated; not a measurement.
{"material": "amorphous SiO₂/largely crystalline HfO₂ with an oxide layer of 50% Mg and 50% V, at 3.6×10¹⁴ cations/cm²", "family": "thinner and thicker dipole layers between amorphous silica and largely crystalline hafnia", "design": {"dopant": "V", "codopant": "Mg", "share": 50, "cations": 4}, "added_cations_1e14_per_cm2": {"Mg": 1.81, "V": 1.81}, "method": "Learned potentials made this structure. NEP89 quenched the two films, and PET-MAD relaxed them, and then, with every mass set to 25 u, melted the middle of the stack at 5000 K, held it at 3200 K for 4.5 ps, cooled it to 1400 K in 9 ps and then to 100 K, and relaxed it. r²SCAN at 500 eV (PAW, Γ point, dipole correction) then relaxed it for up to 12 steps, towards 0.12 eV/Å. Atoms tagged 0 stayed where the potentials put them, and those tagged 2 moved as one body. The undoped stacks' and crystalline oxides' values were calculated beforehand in the DFT code, with the same PAW files. A threshold shift is the vacuum step of a blank, which is the same stack with a layer of HfO₂, less this stack's. The blank's layer has as many cations as this one. What HSE06 adds to the blank is taken from a blank with eight. No cell was tested for whether bonds still join the silica to the hafnia.", "check_against_measurements": "At this dose the method failed its check. With La, Al and Y, mean shifts from the blank were 0.165 V off, where predicting no shift gives 0.166, though the three came out in the measured order. From the stack with no layer, which wasn't the check's zero, they were 0.05 V off. The measured values were interpolated or scaled from other doses, and the other elements and quantities are unchecked at this one. Measured with Mg alone, in other stacks: −0.2 V (Ritzenthaler et al., ICICDT 2015) and −0.5 V (Sato et al., VLSI Symposium 2008), both at unknown doses. No measured shift was compared for V.", "limits": "There is no silicon channel, gate metal or fixed charge, and the layer was put at the interface by hand. The potentials have no explicit long-range electrostatics. PET-MAD's energies favour large dipoles more than r²SCAN's do, so it probably exaggerates differences between layers. The slab's free faces can set its gap. The melt's height is fixed by an assumed volume for each oxide, which the added thickness mostly repeats.", "note": "This is one small glass. Its step scatters from glass to glass by 0.6 to 1.2 V, depending on the layer, so only the mean of many is a prediction. A state's shares are as the DFT code divides it among the atoms, and another division would give other shares.", "zero_of_the_shifts": "The blank only adds HfO₂ to HfO₂, which should shift nothing, yet its vacuum step lies 0.21 ± 0.05 V from that of the stack with no layer, for an unknown cause. So the zero of these shifts is unsure by about that much, and those from the blank were mostly more negative than the measured ones. This layer's mean shift is negative from the blank and positive from the stack with no layer, so the calculation doesn't show which way it moves a threshold.", "threshold_shift_of_all_cells_V": {"mean": -0.188, "standard_error": 0.069, "cells": 125, "mean_from_the_stack_with_no_layer": 0.022}, "r2SCAN": {"vacuum_step_hafnia_less_silica_eV": -1.681, "slab_gap_eV": 2.254, "highest_filled_state_shares": {"O": 0.95, "Si": 0.03, "Hf": 0.0, "V": 0.0, "Mg": 0.01}, "lowest_empty_state_shares": {"O": 0.26, "Si": 0.0, "Hf": 0.05, "V": 0.69, "Mg": 0.0}, "threshold_shift_V": -0.137, "largest_force_left_eV_per_angstrom": 0.053, "dopants": {"Mg": {"effective_coordination_number": 3.88, "oxygen_bond_angstrom": 2.005, "share_of_its_oxygens_on_Si": 0.78, "share_of_its_oxygens_on_Hf": 0.22}, "V": {"effective_coordination_number": 3.62, "oxygen_bond_angstrom": 1.706, "share_of_its_oxygens_on_Si": 0.25, "share_of_its_oxygens_on_Hf": 0.62}}, "Si_O_Si_bridges": 44, "oxygens_on_one_Si": 8, "O_O_bonds": 0}, "structure_from_the_learned_potentials": {"cell_angstrom": [10.5, 10.5, 28.0], "elements": "O O O Si O O Si Si O O O O O O Si O O Si Si O O O Si O O Si Si Si Si O O O Si Si O O O O O O O O O Si O Si O O O O O O Si Si Si O Si O Si O Si O O Si O Si Si O O O O O O O Hf Hf O O O Hf O O O Hf O Hf Hf O O O O Hf O Hf O O Hf O Hf O Hf O O Hf O Hf O O O O O O Hf O O O O Hf Hf Hf O O O O O Hf O Hf O O O Hf Hf Hf O O Hf O Hf O O O O O O O V V Mg O Mg O O O O", "tags": "01010100010011000111100111110000001010000111001100110011100000001111001121211112211112222111111121111222212212222111221122211112121121122122112111111111111", "positions_angstrom": [[1.491, 1.993, 8.929], [2.187, 4.403, 10.168], [9.067, 2.102, 5.424], [4.612, 9.039, 11.886], [9.126, 8.83, 7.581], [1.599, 5.549, 12.399], [10.117, 4.784, 8.305], [3.852, 3.66, 6.592], [1.049, 8.034, 7.648], [4.77, 8.236, 10.427], [8.272, 7.332, 5.581], [5.706, 0.946, 8.15], [7.278, 2.197, 9.804], [0.385, 10.139, 9.094], [5.2, 6.271, 7.207], [8.322, 10.027, 5.386], [3.523, 3.583, 8.152], [0.603, 1.014, 9.896], [2.539, 5.675, 11.085], [8.497, 3.671, 11.69], [8.593, 8.931, 11.818], [2.605, 4.09, 5.68], [10.39, 8.672, 8.584], [1.425, 0.852, 11.286], [9.165, 6.37, 11.759], [8.362, 2.209, 11.024], [7.468, 10.011, 11.538], [8.656, 5.115, 10.859], [1.323, 4.971, 6.055], [8.034, 4.657, 5.777], [4.728, 7.453, 6.201], [4.507, 6.543, 8.654], [7.152, 0.854, 8.902], [3.943, 8.838, 6.497], [2.452, 7.058, 10.123], [4.949, 4.838, 6.503], [9.947, 4.768, 9.877], [9.481, 3.463, 7.601], [6.614, 1.457, 5.705], [8.233, 0.871, 7.682], [0.058, 4.29, 5.315], [7.237, 10.089, 9.905], [4.075, 5.644, 11.636], [3.655, 7.791, 9.296], [1.112, 4.947, 7.683], [1.286, 8.006, 6.035], [9.728, 1.712, 10.314], [3.53, 2.252, 10.557], [4.82, 10.1, 6.07], [6.773, 6.34, 7.468], [7.302, 5.424, 10.116], [10.01, 7.811, 9.856], [9.26, 3.594, 5.984], [5.319, 1.043, 6.56], [2.671, 3.05, 9.418], [1.141, 6.872, 14.597], [2.944, 1.241, 11.695], [9.29, 6.03, 7.666], [9.034, 8.709, 5.956], [0.013, 8.662, 5.307], [8.076, 6.075, 6.584], [2.578, 8.879, 5.647], [1.52, 6.485, 5.558], [8.101, 0.973, 6.06], [3.787, 8.067, 12.881], [0.927, 5.427, 13.862], [9.784, 7.862, 11.484], [0.576, 8.285, 12.264], [3.565, 8.89, 8.076], [4.25, 2.17, 6.164], [3.752, 10.351, 11.6], [7.88, 1.016, 12.047], [6.981, 5.368, 21.986], [1.442, 1.711, 16.305], [4.269, 5.605, 22.086], [3.369, 8.952, 18.203], [6.105, 9.515, 12.284], [3.548, 9.737, 20.012], [2.534, 3.993, 18.754], [4.386, 1.702, 22.126], [8.293, 0.254, 22.128], [6.958, 9.043, 16.314], [7.652, 3.982, 18.901], [8.59, 2.235, 18.001], [1.915, 10.168, 14.852], [7.05, 7.296, 21.3], [1.487, 3.561, 20.517], [5.347, 7.318, 22.519], [0.067, 3.485, 22.106], [9.384, 0.482, 17.348], [9.813, 5.062, 13.764], [1.648, 3.678, 16.759], [6.792, 2.16, 17.018], [6.016, 0.3, 16.642], [8.341, 1.454, 19.799], [4.124, 10.431, 16.972], [9.643, 9.076, 21.922], [2.774, 7.106, 19.247], [3.785, 5.643, 18.29], [9.94, 8.698, 16.564], [9.198, 5.498, 18.449], [8.11, 8.054, 22.693], [8.396, 6.178, 20.155], [9.259, 5.105, 21.68], [5.776, 1.952, 20.693], [0.792, 10.292, 16.681], [2.8, 2.112, 21.044], [4.979, 5.392, 20.272], [10.118, 3.573, 17.71], [2.415, 5.018, 21.523], [3.064, 10.494, 22.286], [8.568, 9.009, 20.211], [6.471, 3.874, 20.538], [5.114, 4.609, 14.084], [4.742, 7.519, 17.73], [7.597, 6.529, 14.926], [10.342, 6.765, 22.166], [4.258, 8.932, 21.756], [6.205, 7.075, 16.415], [3.142, 1.275, 15.084], [4.716, 3.652, 22.601], [5.577, 0.013, 22.246], [8.104, 3.292, 21.584], [7.807, 7.055, 17.8], [0.09, 6.961, 18.552], [8.416, 9.008, 17.948], [6.881, 10.344, 18.468], [9.47, 1.797, 21.463], [1.41, 4.246, 14.855], [0.291, 0.348, 22.073], [3.585, 3.082, 16.18], [5.555, 3.48, 15.689], [6.913, 0.112, 20.62], [0.777, 7.079, 16.631], [2.055, 8.547, 16.763], [2.962, 7.346, 21.982], [1.772, 0.216, 20.552], [5.241, 1.439, 15.078], [1.379, 6.823, 20.774], [5.884, 8.766, 20.353], [0.452, 1.846, 19.995], [0.069, 5.022, 20.08], [0.921, 8.792, 20.889], [6.214, 6.619, 12.594], [5.41, 5.092, 17.022], [9.666, 5.68, 16.371], [4.866, 6.226, 13.377], [8.634, 5.238, 15.005], [5.709, 6.228, 10.583], [1.61, 10.283, 18.504], [1.882, 8.531, 13.594], [2.299, 5.697, 16.925], [7.669, 3.894, 15.313], [4.898, 7.068, 14.903], [3.019, 1.808, 13.204]]}, "structure_after_r2SCAN": {"cell_angstrom": [10.5, 10.5, 28.0], "elements": "O O O Si O O Si Si O O O O O O Si O O Si Si O O O Si O O Si Si Si Si O O O Si Si O O O O O O O O O Si O Si O O O O O O Si Si Si O Si O Si O Si O O Si O Si Si O O O O O O O Hf Hf O O O Hf O O O Hf O Hf Hf O O O O Hf O Hf O O Hf O Hf O Hf O O Hf O Hf O O O O O O Hf O O O O Hf Hf Hf O O O O O Hf O Hf O O O Hf Hf Hf O O Hf O Hf O O O O O O O V V Mg O Mg O O O O", "tags": "01010100010011000111100111110000001010000111001100110011100000001111001121211112211112222111111121111222212212222111221122211112121121122122112111111111111", "positions_angstrom": [[1.491, 1.993, 8.929], [2.251, 4.38, 10.17], [9.067, 2.102, 5.424], [4.663, 9.023, 11.848], [9.126, 8.83, 7.581], [1.784, 5.563, 12.361], [10.117, 4.784, 8.305], [3.852, 3.66, 6.592], [1.049, 8.034, 7.648], [4.839, 8.258, 10.38], [8.272, 7.332, 5.581], [5.706, 0.946, 8.15], [7.289, 2.192, 9.81], [0.396, 10.131, 9.119], [5.2, 6.271, 7.207], [8.322, 10.027, 5.386], [3.523, 3.583, 8.152], [0.615, 1.016, 9.907], [2.676, 5.664, 11.032], [8.515, 3.675, 11.687], [8.62, 8.936, 11.82], [2.605, 4.09, 5.68], [10.39, 8.672, 8.584], [1.451, 0.891, 11.298], [9.185, 6.366, 11.764], [8.375, 2.212, 11.025], [7.502, 10.02, 11.534], [8.709, 5.109, 10.848], [1.323, 4.971, 6.055], [8.034, 4.657, 5.777], [4.728, 7.453, 6.201], [4.507, 6.543, 8.654], [7.152, 0.854, 8.902], [3.943, 8.838, 6.497], [2.504, 7.066, 10.124], [4.949, 4.838, 6.503], [10.006, 4.757, 9.884], [9.481, 3.463, 7.601], [6.614, 1.457, 5.705], [8.233, 0.871, 7.682], [0.058, 4.29, 5.315], [7.259, 10.092, 9.906], [4.221, 5.634, 11.543], [3.687, 7.806, 9.292], [1.112, 4.947, 7.683], [1.286, 8.006, 6.035], [9.738, 1.703, 10.325], [3.584, 2.19, 10.494], [4.82, 10.1, 6.07], [6.773, 6.34, 7.468], [7.391, 5.413, 10.046], [10.017, 7.804, 9.856], [9.26, 3.594, 5.984], [5.319, 1.043, 6.56], [2.692, 3.024, 9.408], [1.358, 6.86, 14.533], [2.996, 1.223, 11.666], [9.29, 6.03, 7.666], [9.034, 8.709, 5.956], [0.013, 8.662, 5.307], [8.076, 6.075, 6.584], [2.578, 8.879, 5.647], [1.52, 6.485, 5.558], [8.101, 0.973, 6.06], [3.89, 8.012, 12.839], [1.158, 5.409, 13.82], [9.806, 7.856, 11.485], [0.6, 8.271, 12.265], [3.565, 8.89, 8.076], [4.25, 2.17, 6.164], [3.718, 10.28, 11.58], [7.9, 1.022, 12.056], [7.284, 5.369, 21.86], [1.757, 1.7, 16.253], [4.572, 5.606, 21.96], [3.665, 8.963, 18.077], [6.126, 9.55, 12.272], [3.867, 9.768, 19.879], [2.842, 4.006, 18.64], [4.688, 1.704, 21.999], [8.596, 0.255, 22.002], [7.24, 9.051, 16.183], [7.942, 3.983, 18.776], [8.86, 2.239, 17.864], [2.142, 10.175, 14.752], [7.353, 7.297, 21.173], [1.79, 3.562, 20.39], [5.65, 7.319, 22.393], [0.37, 3.487, 21.979], [9.637, 0.487, 17.196], [10.065, 5.015, 13.667], [1.945, 3.664, 16.69], [7.053, 2.173, 16.893], [6.304, 0.312, 16.497], [8.647, 1.457, 19.665], [4.408, 10.438, 16.818], [9.946, 9.077, 21.795], [3.085, 7.128, 19.124], [4.102, 5.668, 18.158], [10.236, 8.678, 16.51], [9.481, 5.492, 18.33], [8.412, 8.055, 22.566], [8.699, 6.18, 20.029], [9.562, 5.106, 21.553], [6.079, 1.953, 20.566], [1.057, 10.295, 16.575], [3.102, 2.113, 20.918], [5.282, 5.394, 20.145], [10.402, 3.565, 17.585], [2.718, 5.019, 21.397], [3.366, 10.496, 22.159], [8.871, 9.01, 20.084], [6.774, 3.875, 20.411], [5.346, 4.62, 13.966], [5.041, 7.538, 17.598], [7.883, 6.57, 14.774], [10.645, 6.766, 22.039], [4.561, 8.933, 21.629], [6.498, 7.083, 16.281], [3.42, 1.248, 15.019], [5.019, 3.654, 22.474], [5.88, 0.014, 22.119], [8.407, 3.294, 21.458], [8.086, 7.061, 17.676], [0.418, 6.913, 18.465], [8.676, 9.021, 17.809], [7.144, 10.372, 18.338], [9.773, 1.798, 21.336], [1.672, 4.238, 14.797], [0.594, 0.349, 21.947], [3.878, 3.072, 16.084], [5.821, 3.479, 15.557], [7.216, 0.114, 20.494], [1.093, 7.078, 16.559], [2.351, 8.557, 16.642], [3.265, 7.347, 21.855], [2.075, 0.217, 20.426], [5.519, 1.445, 14.934], [1.682, 6.824, 20.648], [6.186, 8.768, 20.226], [0.758, 1.848, 19.871], [0.347, 4.988, 19.953], [1.224, 8.793, 20.762], [6.357, 6.667, 12.462], [5.702, 5.111, 16.879], [9.929, 5.702, 16.261], [5.048, 6.232, 13.289], [8.898, 5.261, 14.901], [5.81, 6.248, 10.481], [1.899, 10.27, 18.392], [2.0, 8.533, 13.502], [2.619, 5.697, 16.81], [7.933, 3.93, 15.24], [5.15, 7.082, 14.799], [3.187, 1.812, 13.152]]}, "run_times": ["melt and quench of 2 cells with the learned potential PET-MAD, 64 runs (155 atoms): 1,816 to 5,618 s each on 4 vCPUs (AMD EPYC, Intel Xeon).", "r²SCAN relaxation, 128 runs (155 atoms): 90 to 798 s each on 16 vCPUs (AMD EPYC, Intel Xeon).", "HSE06 single point, 4 runs (155 atoms): 434 to 780 s each on 16 vCPUs (AMD EPYC)."]}